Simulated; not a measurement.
{"formula": "Y2MgCu3Ge4", "space_group": "P-4m2", "property": "orbital make-up of the electronic states", "method": {"name": "r²SCAN, with Löwdin's projections of the states", "program": "our DFT code", "known_error": "In our tests on 61 crystals, our DFT code and VASP agreed within 0.05 eV on a centre and 1 point on a share nine times in ten, but another choice of orbitals often changes a share by 10 to 60% of itself, and typically moves a centre by 0.1 eV, or by 0.3 for an early metal's d and 0.7 for a metal's p."}, "notes": ["Our DFT code projects the states on free atoms' orbitals, made orthogonal by Löwdin's method, and our own script averages over energy, so counts and shares are approximate.", "A shell's centre is the mean energy of the middle 80% of its filled states, over all its element's atoms, and its marks are the means around their 10% and 90% points. Its count includes its share of the bonds, so a formally empty shell has one too.", "Energies are from the Fermi level, and states are counted down to −12 eV, or −17 for Y 4d, Ge 4s and Ge 4p. A shell may have gaps between its marks, so its centre is a mean and needn't be a level. Weight in a distant band can pull a mark far out, and the centre too.", "Densities of states are of both spins, and are converged to about 5%, except beside narrow peaks and in dips. Those at the Fermi level are averaged over about 0.1 eV, so beside a steep edge they take in its tail.", "The rest of the states lies in shells that aren't named, such as most elements' outer s, or in no orbital, as between the atoms. Most metals' empty p shells aren't projected on, so their neighbours' counts and shares take in part of that weight.", "The d shell of Y is wide enough to take in part of the neighbours' states, so its weight in the filled states and at the Fermi level can be too high."], "values": {"filled_shells": {"Y 4d": {"electrons_per_atom": 2.1, "centre_eV": -2.8, "lower_mark_eV": -8.0, "upper_mark_eV": -0.5}, "Cu 3d": {"electrons_per_atom": 9.7, "centre_eV": -3.66, "lower_mark_eV": -4.7, "upper_mark_eV": -2.4}, "Ge 4s": {"electrons_per_atom": 1.5, "centre_eV": -8.9, "lower_mark_eV": -11.3, "upper_mark_eV": -3.3}, "Ge 4p": {"electrons_per_atom": 3.4, "centre_eV": -3.24, "lower_mark_eV": -6.5, "upper_mark_eV": -0.8}}, "states_at_the_fermi_level_per_eV_per_atom": 0.25, "mean_states_per_eV_per_atom_in_ranges_from_the_fermi_level": {"−1.5 to 0 eV": 0.39, "−0.3 to 0 eV": 0.28, "0 to 0.3 eV": 0.27, "0 to 1.5 eV": 0.28}, "shares_at_the_fermi_level_percent": {"Ge 4p": 44, "Y 4d": 29, "Cu 3d": 14, "Ge 4s": 7, "the rest": 6}, "states_at_the_fermi_level_per_eV_per_atom_of_its_element": {"Y 4d": 0.37, "Cu 3d": 0.11, "Ge 4s": 0.045, "Ge 4p": 0.28}}, "structure": {"cell": {"a": 4.068, "c": 10.688}, "sites": [["Y", "2g", 0, 0.5, 0.2595], ["Mg", "1a", 0, 0, 0], ["Cu", "1b", 0.5, 0.5, 0], ["Cu", "2g", 0, 0.5, 0.6307], ["Ge", "1c", 0.5, 0.5, 0.5], ["Ge", "1d", 0, 0, 0.5], ["Ge", "2g", 0, 0.5, 0.85]], "relaxed_in": "r²SCAN", "starting_structure": "a calculated one from the Alexandria database"}, "ground_state": {"method": "r²SCAN", "program": "our DFT code", "energy_above_hull_meV_per_atom": 65, "magnetic_order": "none"}, "notes_on_the_results": {"notes": ["Within 1.5 eV of the Fermi level the density of states, per eV and atom and averaged over about 0.1 eV, is highest (0.56) at −1.35 eV. Within 1.5 eV of the Fermi level it is lowest (0.075) at +0.50 eV."]}, "run_times": {"this_property": ["Our DFT code, r²SCAN single point with density of states (10 atoms, 324 k-points, 1,536-point k-mesh for the density of states): 37 s on 16 vCPUs (AMD EPYC)."]}}